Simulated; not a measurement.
{"formula": "NiCoTe4", "space_group": "C2/m", "property": "relaxed structure and formation energy", "method": {"name": "r²SCAN+rVV10", "program": "dft", "known_error": "On layered crystals in our tests, it missed measured formation enthalpies by 0.08 eV per atom and volumes by 1.9% on average. Its competing phases and elements may have used any of our builds. Put on one zero, their energies agreed within 0.13 meV per atom in nine of ten, but about one magnetic run in fifty ended in another state."}, "notes": ["A learned potential took the relaxation's first steps, and DFT finished it. No distortion of lower symmetry was looked for, except any that an order of spins or orbitals brings, so the crystal may be unstable against one.", "The values with spin–orbit coupling rest on a further run, with no atom moved. All the others leave it out.", "The hull is built from a list of measured and predicted phases of these elements, in the same method. Most of those were relaxed by a learned potential and then loosely by DFT, which in a few left the potential's cell as it was.", "In our tests the cohesive energies of 22 transition metals missed by 0.4 eV per atom on average, and a compound carries its elements' errors in proportion.", "The states at the Fermi level are averaged over about 0.1 eV.", "A label such as Te1 counts that element's sites, in the structure's order.", "The formation energy is relative to ferromagnetic fcc Ni, ferromagnetic fcc Co (lower in r²SCAN+rVV10 than its usual form) and trigonal Te.", "The relaxed crystal is itself among the listed phases, one from the Materials Project."], "structure": {"cell": {"a": 12.635, "b": 3.815, "c": 6.621, "beta": 121.54}, "sites": [["Ni", "2a", 0, 0, 0], ["Co", "2d", 0, 0.5, 0.5], ["Te", "4i", 0.1199, 0, 0.7827], ["Te", "4i", 0.381, 0, 0.71]], "relaxed_in": "r²SCAN+rVV10", "before_relaxation": {"source": "a calculated one from the Alexandria database", "space_group": "C2/m", "cell": {"a": 12.699, "b": 3.841, "c": 6.705, "beta": 121.46}, "sites": [["Ni", "2a", 0, 0, 0], ["Co", "2d", 0, 0.5, 0.5], ["Te", "4i", 0.1191, 0, 0.781], ["Te", "4i", 0.3809, 0, 0.7089]]}}, "values": {"formation_energy_eV_per_atom": -0.22, "energy_above_hull_meV_per_atom": 1, "cohesive_energy_eV_per_atom": 3.54, "band_gap_eV": 0.0, "states_at_fermi_level_per_eV_per_atom": 0.36, "unenhanced_sommerfeld_coefficient_mJ_per_K2_per_mol_of_atoms": 0.84, "density_g_per_cm3": 7.67, "volume_Å3_per_atom": 22.66, "magnetic_order": "none", "formation_energy_with_spin_orbit_eV_per_atom": -0.22, "band_gap_with_spin_orbit_eV": 0.0, "states_at_fermi_level_with_spin_orbit_per_eV_per_atom": 0.33, "dimensions_of_bonding": 2, "is_polar": false, "nearest_neighbours_Å": {"Co–Te": 2.53, "Ni–Te": 2.56}, "neighbours": {"Ni": "6 Te (4 at 2.56 and 2 at 2.58 Å) [NiTe₆ octahedron, angles 82 to 98°]", "Co": "6 Te (2 at 2.53 and 4 at 2.54 Å) [CoTe₆ octahedron, angles 83 to 97°]", "Te1": "2 Co at 2.54 Å and 1 Ni at 2.58 Å", "Te2": "1 Co at 2.53 Å and 2 Ni at 2.56 Å"}, "shortest_distances_of_other_pairs_Å": {"Ni–Ni": 3.81, "Co–Co": 3.81, "Ni–Co": 3.82}, "lowest_mixture_of_other_formulas": [{"formula": "Ni3CoTe8", "space_group": "C2/m", "share_of_atoms": 0.667, "formation_energy_eV_per_atom": -0.235, "structure_is_from": "Alexandria"}, {"formula": "CoTe2", "space_group": "Pnnm", "share_of_atoms": 0.333, "formation_energy_eV_per_atom": -0.192, "structure_is_from": "the Materials Project"}], "energy_above_that_mixture_meV_per_atom": 1}, "notes_on_the_results": {"notes": ["Through its 6 Te, Ni shares edges with 2 Ni and 4 Co. Through its 6 Te, Co shares edges with 4 Ni and 2 Co.", "The strongest bonds, judged by their lengths, form layers, and the shortest contact between those is Te–Te at 3.56 Å.", "Another structure of this formula, one from the Materials Project in space group P2/m, lies 3 meV per atom below the crystal, which counts as a tie, and has nearly the same volume.", "No lower state came from starting with parallel or opposed spins."]}, "run_times": {"relaxation_and_ground_state": ["The learned potential PET-OMat, first guess at the structure, which DFT may not use (6 atoms): 24 s on 4 vCPUs (AMD EPYC).", "r²SCAN+rVV10 single point, 8 runs (6 atoms): from 8 s (240 k-points, light settings) to 18 s (240 k-points, spin-polarised, light settings) on 4 vCPUs (AMD EPYC), summing to 1.7 min.", "r²SCAN+rVV10 single point, 11 runs (spin-polarised, light settings): from 7 s (6 atoms, 225 k-points) to 30 s (12 atoms, 120 k-points) on 16 vCPUs (AMD EPYC), summing to 3.1 min.", "r²SCAN+rVV10 relaxation, 2 runs (6 atoms): 15 s (288 k-points, 7 steps) and 18 s (675 k-points, 5 steps) on 16 vCPUs (AMD EPYC).", "r²SCAN+rVV10 single point with band energies (6 atoms, 320 k-points, bands at 410 k-points): 10 s on 16 vCPUs (AMD EPYC).", "r²SCAN+rVV10 single point with density of states (6 atoms, 135 k-points, 1,080-point k-mesh for the density of states): 13 s on 16 vCPUs (Intel Xeon).", "r²SCAN+rVV10+SOC single point with density of states (6 atoms, 135 k-points, 1,080-point k-mesh for the density of states): 26 s on 16 vCPUs (AMD EPYC).", "Together these used 80 vCPU-minutes."]}}